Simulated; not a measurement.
{"formula": "Mg2Rh5AlB2", "space_group": "P4/mbm", "property": "optical response and colour of a metal", "method": {"name": "r²SCAN", "program": "dft", "known_error": "In our tests on 21 metals, its reflectance near 633 nm missed the measured one by 4 percentage points in the median, but by 19 to 28 in copper, TiN and AuAl₂, and in an earlier test by 38 in VN."}, "notes": ["The spectrum is that of independent particles, without local fields or spin–orbit coupling. The free electrons' damping isn't calculated, but taken as 0.1 eV. The transitions between bands are smeared by 0.1 eV, and their lifetimes, which would smooth peaks and dips, are left out.", "A reflectance is a flat surface's at normal incidence, and the colour is that of its mirror reflection in daylight. They and ε are means over polarisations. The film is free-standing and has that mean ε, and the sunlight is AM1.5G. The sphere is far smaller than the wavelength, and a value for a range is a mean over photon energy.", "The lowest plasmon is taken as the first energy at which ε₁ rises through zero with an ε₂ under 2, or under 5 if that zero is sharp. The strongest peak of energy loss can lie far higher. Over 8 eV ε₁ often grazes zero, so the plasmon can be many eV wide, and another zero could have counted. Its energy hasn't been tested against measurement."], "values": {"unscreened_plasma_energy_of_free_electrons_eV": 4.26, "least_unscreened_plasma_energy_over_polarisations_eV": 3.38, "polarisation_of_plasmon_and_onset": "along c", "lowest_plasmon_eV": 18.39, "interband_onset_eV": null, "reflectance_percent": {"450 nm": 46, "550 nm": 46, "633 nm": 49, "650 nm": 49}, "permittivity_at_633_nm": {"ε1": 0.84, "ε2": 15}, "interband_ε2": {"0.5 eV": 64, "0.75 eV": 48, "1 eV": 27, "1.25 eV": 16, "1.5 eV": 14, "2 eV": 15, "3 eV": 9.9, "5 eV": 7.0}, "colour_CIELAB": {"L*": 74, "a*": 2, "b*": 1, "C*": 2}, "sunlight_absorbed_by_an_opaque_piece_percent": 43, "daylight_through_a_10_nm_film_percent": 31, "width_of_hyperbolic_range_eV": 0.0, "absorption_of_a_small_sphere_in_water_um2_per_um3": {"400 to 700 nm": 19, "700 to 1350 nm": 7.2}, "mean_interband_ε2_from_800_to_2500_nm": 32}, "structure": {"cell": {"a": 9.324, "c": 2.907}, "sites": [["Mg", "4g", 0.1762, 0.6762, 0], ["Rh", "2c", 0, 0.5, 0.5], ["Rh", "8j", 0.0708, 0.2149, 0.5], ["Al", "2a", 0, 0, 0], ["B", "4g", 0.3739, 0.8739, 0]], "relaxed_in": "r²SCAN", "starting_structure": "a calculated one from the Materials Cloud three-dimensional crystals database, as copied in the data set Massive Atomic Diversity"}, "ground_state": {"method": "r²SCAN", "program": "dft", "energy_above_hull_meV_per_atom": 0, "magnetic_order": "none"}, "notes_on_the_results": {"notes": ["The DFT code found the electrons' ground state again for the spectrum, with its own PAW datasets, at the structure that an earlier build had relaxed. The spectrum's ε₁ includes, at each photon energy, the part from the empty bands above those that are summed, and from the atoms' cores where their datasets allow that.", "The free electrons' plasma energy is 4.26 eV (3.4 across c and 5.6 along c). The plasmon is given for light polarised along c, where the crystal conducts best. That polarisation's ε₁ first rises through zero at 2.19 eV, but with an ε₂ of 9.0 that is too damped to count as a plasmon. The lowest zero that is sharp, or has little loss, is the plasmon at 18.39 eV.", "For light polarised along c, the ε₂ of the transitions between bands is already over 1 at 0.3 eV, the lowest energy that is looked at, so no onset is given. A clear window, in which it stays under 1 just above the plasmon, is looked for only where the plasmon lies under 5 eV.", "At 633 nm, by axis, ε is 2.5 + 18i across c and −2.4 + 10i along c.", "The absorption of a small sphere of it in water has no strong, clear peak between 0.5 and 5 eV, but rises to 55 μm² per μm³ by 5 eV. The sphere's plasmon needs ε₁ near −3.5 and a small ε₂.", "From 1.48 eV to 2.19 eV, ε₁ is negative for one polarisation and positive for another, and that is the widest of several such stretches. But to count as hyperbolic it has to be larger in size than ε₂ in both, and no such range is 0.05 eV wide. Within that stretch it comes nearest at 1.88 eV, where ε is 2.8 + 18i across c and −3.3 + 10i along c.", "ε₁ only grazes zero at the plasmon of 18.39 eV, so a small change in ε₁ would remove that crossing. At energies just above the plasmon it stays under 0.03, and it turns negative again at 18.61 eV. Its widest positive stretch after that is from 20.59 eV to the spectrum's end, at 24.00 eV."]}, "run_times": {"this_property": ["r²SCAN single point with independent-particle optics (20 atoms, 256 k-points, 132 empty bands, k·p interpolation between the k-points): 56 s on 16 vCPUs (Intel Xeon)."]}}